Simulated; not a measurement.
{"material": "amorphous Ge₁₄Se₇₅Te₁₁", "family": "selector and phase-change alloys", "design": {"base": "Se", "second": "Ge", "second_percent": 14, "third": "Te", "third_percent": 11, "fourth": null, "fourth_percent": 0}, "nominal_atomic_percent": {"Ge": 14.0, "Se": 75.0, "Te": 11.0}, "method": "One cell of this glass, which learned potentials quenched from the melt and DFT then relaxed. One cell's values scatter about the glass's. The melts were cooled under a load, which was chosen to bring six trial glasses near their measured densities. So fast a quench leaves more disorder than a real glass has, and the composition may really crystallise or unmix. VASP then calculated the cells in r²SCAN+rVV10 at one k-point, without spin. A cell counts as relaxed if no force is over 0.15 eV/Å. A learned potential proposes how the ions follow a strain or a field, and directions in which it slides are pinned. That can leave one cell's modulus a fifth too high. The moduli are Voigt's averages, an upper bound. Neighbours are counted within 0.4 Å of the sum of their covalent radii but not across four-membered rings, and their means are over the atoms. The mean bond length averages each kind of bond's median. The formation energy is from the elements' crystals and molecules, whose runs had their own cutoff and k-meshes, with no correction. The electrons' responses are plain r²SCAN's. The spectrum is of independent electrons on a finer mesh, with the empty bands raised by HSE06's shift. Tauc's line is fitted where α is 100,000 to 400,000 per cm. The index is at 1550 nm, from that spectrum alone. The index leaves out the defects' absorption, below the Tauc gap or under 0.25 eV in r²SCAN. A nearly gapless cell's index can be a fifth from the others'.", "check_against_measurements": {"summary": "Against measurements on chalcogenide films and glasses, this method's mean error, and its root-mean-square error in a change, were: density 3% low and 4% (32 cases, and 1 with no value); Young's modulus 14% low and 20% (32 cases); index 7% high and 11% (18 cases); dielectric constant κ 4% high and 24% (8 cases, and 2 with no value); Tauc gap 22% low and 29% (27 cases). Over amorphous materials of all sorts, they were 1% high and 2% for 50 bond lengths, and 1% high and 13% for 53 coordination numbers. Between like materials the Tauc gap did no better than predicting no change. There were too few cases to judge dielectric constant κ. No formation energy or thermal conductivity was compared.", "properties": {"density": {"bar": "met", "least_change_taken_as_resolved": "10%"}, "Young's modulus": {"bar": "missed, with an error in a change of 20%, against a bar of 13% and 44% for predicting no change", "least_change_taken_as_resolved": "22%"}, "refractive index": {"bar": "missed, with an error in a change of 11%, against a bar of 3.5% and 22% for predicting no change", "least_change_taken_as_resolved": "13%"}, "mean bond length": {"bar": "missed, with an error in a change of 2.7% among films, against a bar of 2% and 22% for predicting no change", "least_change_taken_as_resolved": "4%"}, "mean coordination number": {"bar": "missed, with an error in a change of 13% (15% among films), against a bar of 10% and 69% for predicting no change", "least_change_taken_as_resolved": "17%"}}, "failed": {"Tauc gap, between like materials": "an error in a change of 29%, against a bar of 9% and 24% for predicting no change"}}, "atoms_in_the_cell": {"Ge": 14, "Se": 75, "Te": 11}, "density_g_per_cm3": 4.366, "mean_coordination": 2.3, "mean_bond_length_angstrom": 2.422, "formation_energy_ev_per_atom": -0.029, "static_dielectric_constant": 9.701, "refractive_index": 2.714, "tauc_gap_ev": 1.464, "electronic_dielectric_constant": 7.172, "hse06_gap_between_levels_at_gamma_ev": 1.572, "failures": ["It gave no elastic constants. They came out unstable, which this method's noise can cause."], "structure_from_the_learned_potential": {"cubic_cell_side_angstrom": 14.737, "positions_angstrom": {"Ge": [[12.476, 1.655, 2.163], [11.819, 13.099, 2.632], [2.483, 14.261, 4.74], [0.8, 0.17, 9.849], [1.118, 7.441, 5.68], [2.277, 2.087, 7.078], [7.632, 9.858, 9.196], [8.486, 7.725, 3.868], [1.727, 10.916, 4.735], [12.513, 3.45, 13.95], [5.266, 4.182, 7.753], [13.511, 6.995, 13.667], [11.479, 9.766, 3.993], [13.07, 0.644, 11.564]], "Se": [[3.234, 4.187, 6.516], [0.564, 0.181, 12.229], [0.336, 1.875, 5.684], [3.218, 6.071, 3.256], [13.28, 5.19, 6.348], [4.702, 0.942, 14.261], [9.462, 9.991, 10.744], [14.692, 3.232, 0.182], [8.281, 0.203, 4.714], [3.142, 10.314, 6.576], [1.849, 2.245, 9.391], [1.63, 1.479, 3.747], [10.045, 6.808, 5.431], [9.964, 1.144, 7.933], [8.915, 0.778, 10.064], [2.558, 6.008, 9.443], [11.764, 14.01, 4.882], [11.934, 7.423, 4.149], [7.369, 9.249, 0.723], [8.323, 0.595, 13.824], [0.571, 11.4, 9.935], [9.176, 9.978, 3.49], [12.534, 8.975, 12.744], [12.171, 11.253, 5.762], [1.091, 5.544, 4.281], [8.515, 6.456, 1.831], [0.275, 9.14, 4.259], [3.382, 8.012, 6.212], [2.717, 12.406, 13.767], [6.487, 7.825, 9.665], [4.504, 2.499, 12.375], [4.315, 10.394, 10.531], [1.988, 13.054, 9.012], [3.189, 4.309, 1.743], [13.234, 0.163, 9.239], [12.735, 10.905, 2.307], [12.143, 10.286, 7.885], [5.716, 5.832, 13.8], [8.737, 4.213, 2.593], [12.633, 8.371, 10.469], [13.55, 14.362, 1.605], [10.948, 2.181, 0.44], [11.665, 6.218, 10.402], [6.812, 13.437, 5.78], [2.562, 11.432, 2.56], [6.194, 14.257, 13.265], [0.633, 12.902, 5.347], [8.237, 10.69, 12.573], [8.675, 10.077, 7.065], [7.843, 2.854, 13.724], [3.724, 0.247, 6.631], [12.498, 2.962, 11.637], [14.352, 6.975, 7.49], [5.107, 9.649, 1.514], [13.863, 3.555, 2.349], [5.354, 2.705, 3.997], [11.347, 1.539, 4.241], [6.216, 7.943, 4.649], [9.505, 6.179, 11.236], [6.478, 2.148, 7.773], [4.004, 13.164, 3.252], [5.832, 10.066, 3.684], [6.059, 11.64, 9.417], [14.503, 10.122, 8.138], [14.574, 7.781, 0.911], [11.61, 13.939, 12.733], [0.209, 5.812, 12.189], [2.553, 3.544, 12.888], [6.762, 5.481, 6.427], [11.675, 5.647, 14.306], [13.211, 3.419, 7.889], [8.246, 6.315, 9.221], [1.51, 8.964, 14.507], [9.724, 12.846, 1.572], [7.114, 8.632, 13.243]], "Te": [[4.789, 4.931, 10.202], [0.492, 11.132, 13.521], [3.353, 5.753, 14.258], [6.716, 3.045, 1.467], [4.495, 10.69, 13.067], [9.992, 13.368, 10.836], [8.543, 12.593, 7.461], [7.359, 2.961, 5.41], [10.621, 3.567, 8.028], [2.022, 7.502, 11.42], [8.195, 0.223, 1.956]]}}, "structure_relaxed_by_dft": {"cubic_cell_side_angstrom": 14.695, "positions_angstrom": {"Ge": [[12.385, 1.546, 2.218], [11.783, 12.944, 2.507], [2.537, 14.245, 4.754], [0.731, 0.237, 9.905], [1.173, 7.408, 5.538], [2.233, 2.104, 7.103], [7.628, 9.821, 9.257], [8.487, 7.73, 3.926], [1.998, 10.83, 4.593], [12.346, 3.453, 14.03], [5.23, 4.174, 7.7], [13.347, 6.94, 13.581], [11.558, 9.599, 3.87], [12.917, 0.622, 11.629]], "Se": [[3.198, 4.191, 6.465], [0.48, 0.227, 12.289], [0.274, 1.808, 5.753], [3.247, 5.955, 3.225], [13.243, 5.227, 6.176], [4.647, 0.984, 14.336], [9.403, 9.982, 10.874], [14.544, 3.293, 0.265], [8.237, 0.031, 4.737], [3.212, 10.177, 6.543], [1.782, 2.308, 9.414], [1.509, 1.438, 3.78], [10.168, 6.615, 5.235], [10.015, 1.267, 7.738], [8.914, 0.801, 9.798], [2.518, 6.051, 9.403], [11.795, 13.658, 4.805], [11.905, 7.236, 3.743], [8.004, 9.449, 0.987], [8.262, 0.597, 13.707], [0.526, 11.458, 10.077], [9.238, 10.027, 3.808], [12.418, 8.948, 12.666], [12.626, 10.994, 5.534], [1.09, 5.455, 4.214], [8.312, 6.636, 1.81], [0.604, 9.06, 3.936], [3.415, 7.86, 6.237], [2.691, 12.315, 13.589], [6.323, 7.889, 9.773], [4.414, 2.51, 12.413], [4.264, 10.415, 10.155], [1.961, 13.084, 9.111], [3.164, 4.194, 1.715], [13.123, 0.209, 9.295], [12.698, 10.76, 2.109], [12.176, 10.452, 7.784], [5.512, 5.797, 13.644], [8.731, 4.342, 2.614], [12.416, 8.287, 10.403], [13.48, 14.272, 1.475], [10.809, 2.12, 0.535], [11.444, 6.129, 10.458], [6.871, 13.245, 6.003], [2.911, 11.504, 2.487], [6.088, 14.267, 13.246], [0.811, 12.729, 5.328], [7.946, 10.832, 12.488], [8.722, 9.834, 7.138], [7.789, 2.857, 13.587], [3.724, 0.29, 6.68], [12.33, 2.942, 11.714], [14.178, 7.129, 7.217], [5.768, 10.14, 1.712], [13.743, 3.467, 2.467], [5.31, 2.609, 3.908], [11.294, 1.309, 4.297], [6.239, 7.986, 4.739], [9.291, 6.143, 11.3], [6.459, 2.151, 7.732], [4.18, 13.325, 3.282], [6.067, 10.247, 4.009], [6.114, 11.683, 9.339], [14.463, 10.08, 8.347], [14.47, 7.717, 0.847], [11.38, 13.869, 12.688], [0.031, 5.74, 12.071], [2.406, 3.481, 12.796], [6.739, 5.4, 6.293], [11.498, 5.663, 14.338], [13.199, 3.69, 7.979], [8.075, 6.372, 9.272], [1.393, 8.983, 14.413], [9.648, 12.733, 1.504], [7.258, 8.826, 13.538]], "Te": [[4.755, 4.913, 10.136], [0.37, 11.233, 13.541], [3.198, 5.693, 14.223], [6.817, 3.089, 1.44], [4.241, 10.484, 12.716], [9.927, 13.325, 10.623], [8.861, 12.366, 7.348], [7.292, 2.922, 5.317], [10.644, 3.682, 8.182], [1.912, 7.439, 11.435], [8.151, 0.126, 2.055]]}}, "run_times": ["melt and quench on a learned NEP in LAMMPS, and an anneal on PET-MAD-S 1.6, 6 runs (100 atoms): 1,024 to 1,385 s each on 4 vCPUs (AMD EPYC).", "r²SCAN+rVV10 relaxation in VASP, 6 runs (100 atoms): 605 to 3,662 s each on 16 vCPUs (AMD EPYC, Intel Xeon).", "r²SCAN response to a field in VASP, 4 runs (100 atoms): 1,787 to 6,020 s each on 16 vCPUs (AMD EPYC).", "r²SCAN+rVV10 force constants in VASP, 4 runs (100 atoms): 497 to 906 s each on 16 vCPUs (AMD EPYC).", "r²SCAN+rVV10 elastic constants in VASP, 5 runs (100 atoms): 820 to 1,136 s each on 16 vCPUs (AMD EPYC, Intel Xeon).", "HSE06 levels in VASP, 4 runs (100 atoms): 217 to 423 s each on 16 vCPUs (AMD EPYC).", "r²SCAN optical spectrum in VASP, 4 runs (100 atoms): 556 to 1,327 s each on 16 vCPUs (AMD EPYC).", "r²SCAN+rVV10 elastic constants in VASP, with no result: 1,285 s on 16 vCPUs (AMD EPYC)."]}